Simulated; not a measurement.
{"material": "amorphous Ge₁₃Te₈₇", "nominal_atomic_percent": {"Ge": 13.0, "Te": 87.0}, "how_its_cells_were_made": "A learned potential (a NEP) cooled 6 melts of about 100 atoms (starting temperature 1200 K) at 0.7 K/ps, under 0.3 GPa, and another, PET-MAD, annealed them. VASP, in r²SCAN+rVV10 without spin, then relaxed each glass's atoms and volume at 0 K. The melts were cooled under a load, which was chosen to bring six trial glasses near their measured densities. So fast a quench leaves more disorder than a real glass has, and the composition may really crystallise or unmix.", "cell": "Number 5 of 6. One cell's values scatter about the glass's.", "atoms_in_the_cell": {"Ge": 13, "Te": 87}, "structure": {"method": "A learned potential's quench, last relaxed in r²SCAN+rVV10 by our DFT code.", "cubic_cell_side_angstrom": 15.298, "positions_angstrom": {"Ge": [[0.55, 9.21, 6.0], [10.57, 6.74, 5.32], [7.16, 2.95, 8.16], [0.99, 10.11, 10.06], [0.53, 2.19, 1.03], [9.71, 14.04, 0.73], [13.44, 2.9, 9.47], [5.08, 9.88, 2.21], [9.21, 5.99, 1.45], [9.52, 10.09, 6.35], [6.23, 2.79, 3.14], [5.31, 2.81, 6.4], [11.44, 10.94, 14.3]], "Te": [[3.89, 9.55, 15.22], [4.08, 1.43, 2.33], [12.42, 0.54, 8.83], [14.37, 9.29, 8.32], [6.86, 7.3, 7.1], [4.12, 5.75, 9.79], [7.53, 12.51, 3.75], [13.27, 14.81, 4.0], [2.72, 11.31, 8.46], [7.02, 1.42, 14.74], [9.87, 0.94, 9.88], [2.79, 2.83, 7.18], [13.38, 6.62, 11.27], [5.46, 5.46, 0.63], [6.13, 7.93, 12.22], [0.17, 6.07, 9.37], [8.11, 9.82, 11.83], [2.99, 2.9, 0.27], [6.37, 0.85, 4.94], [8.3, 4.02, 12.66], [4.18, 11.61, 11.94], [11.49, 12.58, 8.69], [2.47, 14.77, 5.55], [8.11, 5.94, 4.93], [3.95, 12.02, 3.26], [14.11, 4.49, 7.48], [11.77, 14.98, 12.67], [0.88, 11.56, 13.68], [12.0, 5.06, 3.88], [3.02, 13.99, 0.38], [0.48, 2.36, 10.61], [0.08, 8.93, 13.81], [15.07, 12.22, 11.19], [9.08, 12.23, 14.22], [7.26, 7.49, 0.18], [6.92, 9.83, 6.03], [7.64, 10.32, 2.05], [14.14, 3.1, 14.52], [5.12, 4.66, 4.56], [5.13, 14.77, 8.73], [12.1, 4.13, 11.31], [14.96, 3.52, 3.12], [14.99, 1.0, 12.83], [4.58, 4.59, 12.94], [5.32, 11.9, 14.44], [0.46, 14.87, 1.22], [14.08, 12.17, 7.87], [11.9, 10.2, 11.9], [13.07, 12.27, 0.56], [8.29, 5.91, 10.57], [0.23, 6.93, 4.81], [10.82, 7.62, 12.95], [6.48, 2.21, 10.61], [7.33, 14.74, 1.58], [0.94, 15.17, 7.89], [11.69, 6.83, 7.74], [8.39, 0.7, 7.44], [3.18, 0.18, 13.32], [6.58, 11.77, 10.52], [10.99, 8.65, 0.26], [1.54, 10.71, 2.55], [11.05, 9.14, 4.44], [3.75, 2.74, 10.83], [11.06, 2.93, 5.49], [13.88, 7.71, 2.66], [4.37, 7.81, 3.56], [14.88, 1.44, 5.08], [5.07, 8.41, 9.62], [4.6, 13.2, 6.46], [9.96, 12.66, 6.39], [15.22, 11.37, 4.68], [10.36, 4.97, 14.46], [14.71, 5.84, 0.77], [11.22, 0.69, 15.19], [2.65, 14.19, 9.93], [9.28, 4.5, 8.41], [8.37, 3.32, 1.72], [10.98, 12.44, 2.4], [10.79, 0.89, 3.74], [3.03, 9.14, 6.74], [1.74, 8.09, 11.72], [5.88, 14.89, 12.94], [2.04, 5.42, 13.68], [9.35, 13.89, 11.75], [10.13, 8.95, 8.63], [3.05, 6.69, 1.33], [2.99, 5.58, 7.16]]}}, "density": {"method": "The volume that VASP's r²SCAN+rVV10 gave after the learned potential's quench.", "known_error": "It was about 4% under the measured density in 32 chalcogenide glasses and films.", "g_per_cm3": 5.59}, "thermal_conductivity": {"method": "Calculated by the harmonic theory of Allen and Feldman, in r²SCAN+rVV10 without spin, by our plane-wave PAW DFT code. That relaxed the cell's atoms again at its volume, to 0.003 eV/Å, and found its force constants by perturbation theory, at 300 eV and Γ. They were interpolated to 4×4×4 wavevectors. The long-ranged forces of the Born charges are left out in this cell, where the filled and empty levels at that k-point, which may be a defect's, lie within 0.5 eV, and the levels there are smeared by 0.05 eV. A mode's diffusivity sums its couplings to the others by the heat flux, and we gave that sum's delta function a Gaussian's standard deviation of 0.25 meV, which is four spacings of the lower half of the modes. The modes have Bose–Einstein statistics, and the structure is frozen at every temperature. Anharmonicity, the long free paths of sound waves, any electrons' heat and a film's interfaces are left out.", "known_error": "It usually reads low, and it failed its check on changes. For about 35 chalcogenide glasses and films at room temperature, it gave a median of about 0.75 of the measured value, and 0.6 to 1.15 for eight in ten. Most bulk selenides read about 0.7, as did Ge₂Sb₂Te₅, the best-measured film, while one laboratory's films and two Te-rich glasses mostly read high. It followed the changes among bulk Ge–Ga–Se glasses, but among like tellurides it did worse than assuming none. Other temperatures are unchecked, and many such glasses soften or crystallise below 600 K.", "at_300_k_w_per_m_k": 0.123, "along_x_y_and_z_at_300_k_w_per_m_k": [0.112, 0.129, 0.13], "by_temperature_w_per_m_k": {"100 K": 0.118, "150 K": 0.121, "200 K": 0.122, "250 K": 0.123, "300 K": 0.123, "400 K": 0.124, "500 K": 0.124, "600 K": 0.124}}, "run_times": ["r²SCAN+rVV10 relaxation, perturbation theory and Allen–Feldman sums in our DFT code (100 atoms): 4,356 s on 16 vCPUs (Intel Xeon)."]}